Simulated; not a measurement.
{"formula": "BaAu2Zn2", "space_group": "P4/nmm", "property": "Mössbauer parameters", "of": {"nucleus": "197Au"}, "method": {"name": "r²SCAN", "program": "dft", "known_error": "Those of linear gold(I) were 11 to 38% too small, and those of square-planar gold(III) up to 1.9 mm/s off, most of all where the measured one is near zero."}, "notes": ["Spin–orbit coupling is left out, which can move the gradients at and beside Au. In our tests it moved some heavy elements' by next to nothing, and Bi's in Bi₂Se₃ by over half.", "The line was fitted to shifts from −1.47 to +2.45 mm/s, so one outside that range may be further off."], "caution": "Some of these results are doubtful; see the notes after them.", "values": {"sites": {"Au1": {"isomer_shift_mm_per_s": null, "quadrupole_splitting_mm_per_s": 2.46, "Vzz_1e21_V_per_m2": 23.2, "asymmetry": 0, "Vzz_axis": "along c"}, "Au2": {"isomer_shift_mm_per_s": null, "quadrupole_splitting_mm_per_s": -0.59, "Vzz_1e21_V_per_m2": -5.59, "asymmetry": 0, "Vzz_axis": "along c (towards a neighbouring Zn)"}}}, "structure": {"origin_choice": 2, "cell": {"a": 4.755, "c": 10.03}, "sites": [["Ba", "2c", 0.25, 0.25, 0.2456], ["Au", "2a", 0.75, 0.25, 0], ["Au", "2c", 0.25, 0.25, 0.6193], ["Zn", "2b", 0.75, 0.25, 0.5], ["Zn", "2c", 0.25, 0.25, 0.8834]], "relaxed_in": "r²SCAN", "starting_structure": "a calculated one from the Open Quantum Materials Database"}, "ground_state": {"method": "r²SCAN", "program": "dft", "energy_above_hull_meV_per_atom": 14, "magnetic_order": "none"}, "notes_on_the_results": {"notes": ["The parameters are for atoms at rest. Velocities are for the γ ray of 77.3 keV. The splitting has the sign of eQVzz, for the ground level's tabulated quadrupole moment Q of +547 mb (Stone, IAEA, INDC(NDS)-0833, 2021). A site's number counts its element's sites in the structure's order.", "At Au1 the isomer shift comes out as +5.18 mm/s.", "At Au2 the isomer shift comes out as +5.02 mm/s.", "At Au2, a coarser mesh of k-points changes the quadrupole splitting by 0.04 mm/s.", "By Löwdin's projections in the DFT code, Au1's d orbitals hold 9.77 electrons, and dxy + dx²−y² − (dxz + dyz)/2 − dz² is 0.00, with z along the axis of Vzz; Au2's d orbitals hold 9.76 electrons, and dxy + dx²−y² − (dxz + dyz)/2 − dz² is −0.01, with z along the axis of Vzz. These counts move charge from anions to cations, so they compare only between sites with like neighbours, and to about 0.03 electron. A positive imbalance makes Vzz more positive, but uneven p orbitals, which aren't counted, often outweigh it.", "The isomer shift is against a source in Pt, from the density at the nucleus by a straight line that is fitted to the measured shifts of 12 sites. It misses those by nearly a fifth of their range, so the shift isn't given as a value."]}, "run_times": {"this_property": ["r²SCAN single point with electric field gradients (10 atoms, 1,728 k-points): 2.8 min on 4 vCPUs (Intel Xeon).", "r²SCAN single point with electric field gradients on a coarser k-mesh as a check (10 atoms, 800 k-points): 61 s on 4 vCPUs (Intel Xeon).", "r²SCAN single point (10 atoms, 384 k-points): 30 s on 4 vCPUs (AMD EPYC).", "Together these used 17 vCPU-minutes."]}}